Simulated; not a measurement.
{"formula": "Mg3HgSe4", "space_group": "Pmn2_1", "property": "point defect", "of": {"defect": "Se vacancy", "site": ["Se", "2a", 0, 0.1767, 0.372]}, "method": {"name": "DD-RSH-CAM supercell at one k-point, with the atoms held where r²SCAN+rVV10 left them after a search in PBEsol, and corrected for its size", "program": "VASP 6.6.1, with our DFT code for the band gap and the permittivities, and pydefect 0.10.1 for the correction", "known_error": "Seven anion vacancies' levels were 0.2 eV from measured ones on average."}, "notes": ["Charges from +2 to 0 were calculated, in a supercell of 48 atoms whose images lie 10.1 Å apart. There, at one mean-value k-point, away from Γ, VASP relaxed nine defect structures with PBEsol, and then, with r²SCAN+rVV10, the best at each charge that the defect held. A relaxation stops, often at its first step in the second functional, once it is predicted to gain under 4 meV more in the first or 8 meV in the second, and that gain is counted. One that runs out of steps may have up to 50 meV left. The size correction (after Kumagai and Oba) uses a static permittivity of 8.5 to 9.2 by axis. Of three sites it is on the one that is lowest at a charge of +2, by 0.00 and 0.33 eV in PBEsol. Its other charges were started only there, and on another site its levels may differ.", "VASP then ran DD-RSH-CAM on four of the defect's structures and on the perfect cell, with the atoms held. Those are the states that were stable in r²SCAN or might become so, and the hybrid hasn't tested any other charge. The valence-band top is the perfect cell's highest level, moved by r²SCAN's step from its k-point to the true top, and the gap of 3.3 eV is DD-RSH-CAM's by our DFT code. These values leave out spin–orbit coupling, which narrows the ground state's gap by 0.10 eV. DD-RSH-CAM's share of exact exchange falls from 100% at short range to 19% at long range, which is the inverse of the crystal's electronic permittivity, and is half way between at 0.4 Å.", "Only the nearest neighbours are listed, so longer bonds may be left out.", "The remaining notes are on the crystal's structure and ground state.", "The gap in r²SCAN+rVV10 is typically 20 to 30% too narrow, by our tests."], "caution": "Some of these results are doubtful; see the notes after them.", "values": {"host_band_gap_eV": 3.29, "stable_charges": [2, 0], "further_charges_may_be_stable": true, "transition_levels": [{"charges": "+2/0", "above_valence_band_eV": 1.97, "below_conduction_band_eV": 1.32}]}, "structure": {"cell": {"a": 8.466, "b": 7.33, "c": 6.896}, "sites": [["Mg", "2a", 0, 0.1674, 0], ["Mg", "4b", 0.2496, 0.3337, 0.4996], ["Hg", "2a", 0, 0.833, 0.5028], ["Se", "2a", 0, 0.1767, 0.372], ["Se", "2a", 0, 0.8342, 0.8905], ["Se", "4b", 0.2425, 0.3378, 0.8718]], "relaxed_in": "r²SCAN+rVV10", "starting_structure": "a calculated one from the Alexandria database"}, "ground_state": {"method": "r²SCAN+rVV10", "program": "our DFT code", "energy_above_hull_meV_per_atom": 30, "magnetic_order": "none"}, "notes_on_the_results": {"notes": ["As the Fermi level rises through the gap, the defect's charge goes from +2 to 0. (+2/0) lies 1.97 eV above the valence-band top and 1.32 eV below the conduction-band bottom. It takes more than one electron at once (negative U), and there the charge +1 lies 0.42 eV higher. No negative state was found to be stable in the gap.", "Counting from the valence-band top, the study from r²SCAN+rVV10's energies, in HSE06's gap of 2.6 eV, has (+2/0) at 1.22 eV. That puts (+2/0) 1.35 eV below HSE06's conduction-band bottom.", "At a charge of +2, one Mg atom nearby moves 1.3 Å away from the site, and then has 4 Se at 2.51 to 2.83 Å. At a charge of 0, one Hg atom nearby moves 1.3 Å towards the site, and then has 3 Se at 3.09 to 3.16 Å and 3 Mg at 3.11 to 3.42 Å.", "No run was made at a negative charge, since the search stops where PBEsol shows no level of the defect's own for more electrons, so such a state isn't ruled out."]}, "run_times": {"this_property": ["Our DFT code, r²SCAN DFPT permittivity and Born charges with their ground state (16 atoms, 36 k-points, further k-points of its own for the field's response): 64 s on 16 vCPUs (AMD EPYC).", "Our DFT code, RPA@r²SCAN dielectric matrix at one q-point with its ground state (16 atoms, 2 k-points, 1,785 empty bands, 150 eV screening cutoff): 73 s on 16 vCPUs (AMD EPYC).", "Our DFT code, DD-RSH-CAM single point (16 atoms, 36 k-points): 5.3 min on 16 vCPUs (AMD EPYC).", "Our DFT code, DD-RSH-CAM's screened stand-in single point with band energies (16 atoms, 36 k-points, bands at 1 k-point): 6.3 min on 16 vCPUs (AMD EPYC).", "Our DFT code, r²SCAN single point, 2 runs (16 atoms): 12 s (24 k-points) and 42 s (96 k-points) on 4 vCPUs (AMD EPYC).", "Our DFT code, r²SCAN single point with band energies (16 atoms, 24 k-points, bands at 54 k-points): 20 s on 16 vCPUs (AMD EPYC).", "Our DFT code, r²SCAN single point with band energies, 2 runs (16 atoms): 24 s (24 k-points, bands at 9 k-points) and 34 s (54 k-points, bands at 4 k-points) on 4 vCPUs (AMD EPYC).", "Our DFT code, HSE06 single point with band energies (16 atoms, 36 k-points, bands at 1 k-point): 3.1 min on 16 vCPUs (AMD EPYC).", "Our DFT code, r²SCAN DFPT Γ-point phonons, permittivity and Born charges with their ground state (16 atoms, 36 k-points, further k-points of its own for the field's response): 2.1 min on 16 vCPUs (AMD EPYC).", "pydefect, finite-size charge corrections, 14 runs: 2 to 3 s each on 4 vCPUs, summing to 36 s.", "Its runs, timed or not, include those on the perfect crystal, and the semilocal search for the defect's structures."]}}